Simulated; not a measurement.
{"formula": "ZnAlON", "space_group": "Pmc2_1", "property": "point defect", "of": {"defect": "Si on Al's site"}, "method": {"name": "HSE06 supercell at one k-point, with the atoms held where r²SCAN left them after a search in PBEsol, and corrected for its size", "program": "VASP 6.6.1, with our DFT code for the band gap and the permittivities, and pydefect 0.10.1 for the correction"}, "notes": ["Charges from +1 to −1 were calculated, in a supercell of 64 atoms whose images lie 9.8 Å apart. There, at one mean-value k-point, away from Γ, VASP relaxed eleven defect structures with PBEsol, and then, with r²SCAN, the best at each charge that the defect held. A relaxation stops, often at its first step in the second functional, once it is predicted to gain under 4 meV more in the first or 8 meV in the second, and that gain is counted. One that runs out of steps may have up to 50 meV left. The size correction (after Kumagai and Oba) uses a static permittivity of 8.4 to 10.0 by axis.", "Only the nearest neighbours are listed, so longer bonds may be left out.", "The remaining notes are on the crystal's structure and ground state.", "The gap of an oxide of Zn, Cd, In or tetravalent Sn in r²SCAN is often half the real one."], "caution": "Some of these results are doubtful; see the notes after them.", "values": {"host_band_gap_eV": 3.44, "stable_charges": [1, 0], "transition_levels": [{"charges": "+1/0", "above_valence_band_eV": 3.4, "below_conduction_band_eV": 0.05, "kind": "shallow donor"}]}, "structure": {"cell": {"a": 3.146, "b": 5.514, "c": 5.084}, "sites": [["Zn", "2a", 0, 0.1504, 0], ["Al", "2b", 0.5, 0.3352, 0.4872], ["O", "2b", 0.5, 0.3609, 0.8456], ["N", "2a", 0, 0.1899, 0.3849]], "relaxed_in": "r²SCAN", "starting_structure": "a calculated one from the Open Quantum Materials Database"}, "ground_state": {"method": "r²SCAN", "program": "our DFT code", "energy_above_hull_meV_per_atom": 0, "magnetic_order": "none"}, "notes_on_the_results": {"notes": ["VASP then ran HSE06 on two of the defect's structures and on the perfect cell, with the atoms held. Those are the states that were stable in r²SCAN or might become so, and the hybrid hasn't tested any other charge. The valence-band top is the perfect cell's highest level, moved by r²SCAN's step from its k-point to the true top, and the gap of 3.4 eV is HSE06's by our DFT code.", "As the Fermi level rises through the gap, the defect's charge goes from +1 to 0. (+1/0) is shallow: no deeper state of its electron was found, and a hydrogen-like model with a calculated band mass of 0.28 free-electron masses binds it by roughly 0.047 eV. No negative state was found to be stable in the gap.", "Counting from the valence-band top, the study from r²SCAN's energies, in the same gap, has (+1/0) shallow, about 0.047 eV from the conduction-band bottom by a hydrogen-like model.", "At a charge of +1, it has 2 O at 1.70 Å and 2 N at 1.72 Å, where Al had 2 O at 1.83 Å and 2 N at 1.84 Å.", "In HSE06 some of the charge is in a band at a charge of 0, so that state is left out.", "At a charge of −1 the extra electrons spread widely from each of the search's usual starting structures that settled in PBEsol, whose conduction band lies too low. So four distorted starting structures were relaxed again at a k-point where that band lies 0.81 eV higher. The lowest structure that kept those electrons localised was relaxed in r²SCAN at the usual k-point, and kept them there too.", "These further numbers aren't settled. A state at a charge of 0 isn't counted, since some of the charge is in a band. If it is counted, then by HSE06's own states, at +1 and 0, (+1/0) lies 0.51 eV inside the conduction band. The energy of so spread an electron depends on the cell. At its one k-point, the perfect crystal's lowest empty level lies 1.00 eV above the conduction-band bottom, and the electron gains up to 0.19 eV by exchange with itself.", "A shallow level's depth isn't the hybrid's own, since the model takes its mass and permittivity from the study in r²SCAN. HSE06 often makes so wide a gap too narrow, by a few tenths of an eV or, in the widest, by over 2 eV, so levels may lie further from one edge or both than is given, and one just inside the true gap may be missed."], "on_the_method": {"known_error": "Twenty donors' levels were 0.13 eV from measured ones on average, but the eight deeper than 0.1 eV were 0.3 off and the worst 1.2."}}, "run_times": {"this_property": ["Our DFT code, r²SCAN single point (8 atoms, 108 k-points): 6 s on 4 vCPUs (AMD EPYC).", "Our DFT code, HSE06 single point with band energies (8 atoms, 108 k-points, bands at 4 k-points): 34 s on 16 vCPUs (AMD EPYC).", "Our DFT code, r²SCAN single point with band energies (8 atoms, 250 k-points, bands at 4 k-points): 9 s on 4 vCPUs (AMD EPYC).", "Our DFT code, r²SCAN DFPT Γ-point phonons, permittivity and Born charges with their ground state (8 atoms, 168 k-points, further k-points of its own for the field's response): 18 s on 16 vCPUs (AMD EPYC).", "pydefect, finite-size charge corrections, 12 runs: 2 to 3 s each on 4 vCPUs (AMD EPYC), summing to 30 s.", "Its runs, timed or not, include those on the perfect crystal, and the semilocal search for the defect's structures."]}}